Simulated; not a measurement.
{"formula": "Ca2PdAu3Al4", "space_group": "P-4m2", "property": "electric field gradients and quadrupole couplings", "method": {"name": "r²SCAN", "program": "dft", "known_error": "In our tests on 74 crystals, 83 quadrupole couplings of various elements lay typically 10% from the measured ones, and within 25% four times in five, though small ones can be far off."}, "notes": ["Spin–orbit coupling is left out, which can move the gradients at and beside Au. In our tests it moved some heavy elements' by next to nothing, and Bi's in Bi₂Se₃ by over half."], "caution": "Some of these results are doubtful; see the notes after them.", "values": {"sites": null}, "structure": {"cell": {"a": 4.341, "c": 10.486}, "sites": [["Ca", "2g", 0, 0.5, 0.248], ["Pd", "1a", 0, 0, 0], ["Au", "1b", 0.5, 0.5, 0], ["Au", "2g", 0, 0.5, 0.6363], ["Al", "1c", 0.5, 0.5, 0.5], ["Al", "1d", 0, 0, 0.5], ["Al", "2g", 0, 0.5, 0.8768]], "relaxed_in": "r²SCAN", "starting_structure": "a calculated one from the Alexandria database"}, "ground_state": {"method": "r²SCAN", "program": "dft", "energy_above_hull_meV_per_atom": 34, "magnetic_order": "none"}, "notes_on_the_results": {"notes": ["The gradients are for atoms at rest. Vzz is the tensor's principal value of largest size, in 10²¹ V/m², and η its asymmetry. C_Q is the size of eQVzz/h, for ¹⁹⁷Au, which has spin 3/2 and Q = +547 mb (Stone, IAEA, INDC(NDS)-0833, 2021). A site's number counts its element's sites in the structure's order. None is given as a value, since a gradient at Au didn't settle.", "At Au1, Vzz = +8.99 along c and η = 0, so ¹⁹⁷Au has C_Q = 119 MHz and its NQR line at 59.4 MHz.", "The gradient at Au2 didn't settle, since its Vzz of about +0.52 changes by 0.22 on a coarser mesh of k-points.", "By Löwdin's projections, Au1's d orbitals hold 9.59 electrons, and dxy + dx²−y² − (dxz + dyz)/2 − dz² is −0.02, with z along the axis of Vzz. These counts move charge from anions to cations, so they compare only between sites with like neighbours, and to about 0.03 electron. A positive imbalance makes Vzz more positive, but uneven p orbitals, which aren't counted, often outweigh it.", "Vzz at other sites: Ca +0.88, Pd +5.29, Al1 −0.57, Al2 −0.49, Al3 −0.68.", "At another element's site that isn't called unsure, a coarser mesh of k-points may change the gradient by up to a quarter, or by 0.04 × 10²¹ V/m² where it is small."]}, "run_times": {"this_property": ["r²SCAN single point with electric field gradients, 2 runs (10 atoms, 800 eV cutoff): 41 s (968 k-points) and 64 s (1,960 k-points) on 16 vCPUs (AMD EPYC).", "r²SCAN single point (10 atoms, 432 k-points): 26 s on 4 vCPUs (AMD EPYC).", "Together these used 30 vCPU-minutes."]}}